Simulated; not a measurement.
{"series": "Permittivity and gap: rutile TiO₂, as a (hkl) film at −2% biaxial strain", "what_changes": "the film's plane", "about": "These values are gathered from the members' own records, and the series may have further members that aren't given here. A pair of members is compared in the methods that have both. The methods disagree on it if two put it in opposite orders, each by more than any stated margin, and it's otherwise too close to tell if one is within that margin. Signs are counted likewise. A percentage is null where the mean size is within the margin. Agreement between methods doesn't show that they're right.", "quantities": [{"quantity": "1000 over the static permittivity normal to the film", "methods_and_checks": ["DFT in VASP at 0 K, in small ordered cells, from structures that the learned potential PET-MAD proposed. Each functional has its own relaxations. A ferroelectric cell's permittivity is that of one frozen domain. So a dopant or strain that makes it more polar can lower it here, and yet raise it at room temperature, by bringing the Curie point nearer. No such permittivity has a check against measurements. Of the checks against measurements that bear on such cells, r²SCAN+rVV10 passed 1 and missed 3, as the members' records say. Undoped rutile TiO₂ is much too soft here. Its permittivity in r²SCAN+rVV10 is about 270 along a and 440 along c, against a measured 90 and 167 at room temperature, and 115 and 251 at 4 K (Samara and Peercy). So it probably turns polar too readily with strain or dopants. In PBEsol even the stress-free crystal distorts, by its vibration at (½, ½, ¼), which the real one doesn't."], "members": [{"member": "(001)", "r²SCAN+rVV10": 3.8, "PBEsol": 2.2, "LDA": 4.6}, {"member": "(100)", "r²SCAN+rVV10": 4.7, "PBEsol": 3.2, "LDA": 5.7}, {"member": "(101)", "note": "Its own record lists a doubt.", "r²SCAN+rVV10": 3.4, "PBEsol": 1.8, "LDA": 4.1}, {"member": "(110)", "note": "Its own record lists a doubt.", "r²SCAN+rVV10": 8.2, "PBEsol": 9.8, "LDA": 7.6}, {"member": "(111)", "note": "By formal charges, its ions' shifts give a polarisation in µC/cm² of 0 in r²SCAN+rVV10, 6.2 in PBEsol and 0 in the LDA. Its own record lists a doubt.", "r²SCAN+rVV10": 1.5, "PBEsol": 1.5, "LDA": 2.3}], "agreement": {"margin": 0.3, "all methods": {"on_each_member's_sign": {"agree": 5, "disagree": 0}, "on_each_pair's_order": {"agree": 9, "disagree": 0, "too_close_to_tell": 1}}, "PBEsol against r²SCAN+rVV10": {"on_each_member's_sign": {"agree": 5, "disagree": 0}, "on_each_pair's_order": {"agree": 9, "disagree": 0, "too_close_to_tell": 1}, "mean_difference": -0.62, "mean_absolute_difference_as_percent_of_the_mean_size": 29.2, "mean_absolute_difference_in_changes_between_members_as_percent_of_their_mean_size": 54.4}, "LDA against r²SCAN+rVV10": {"on_each_member's_sign": {"agree": 5, "disagree": 0}, "on_each_pair's_order": {"agree": 10, "disagree": 0}, "mean_difference": 0.54, "mean_absolute_difference_as_percent_of_the_mean_size": 18.1, "mean_absolute_difference_in_changes_between_members_as_percent_of_their_mean_size": 22.4}}}, {"quantity": "1000 over the mean static permittivity", "methods_and_checks": ["DFT in VASP at 0 K, in small ordered cells, from structures that the learned potential PET-MAD proposed. Each functional has its own relaxations. A ferroelectric cell's permittivity is that of one frozen domain. So a dopant or strain that makes it more polar can lower it here, and yet raise it at room temperature, by bringing the Curie point nearer. No such permittivity has a check against measurements. Of the checks against measurements that bear on such cells, r²SCAN+rVV10 passed 1 and missed 3, as the members' records say. Undoped rutile TiO₂ is much too soft here. Its permittivity in r²SCAN+rVV10 is about 270 along a and 440 along c, against a measured 90 and 167 at room temperature, and 115 and 251 at 4 K (Samara and Peercy). So it probably turns polar too readily with strain or dopants. In PBEsol even the stress-free crystal distorts, by its vibration at (½, ½, ¼), which the real one doesn't."], "members": [{"member": "(001)", "r²SCAN+rVV10": 5.0, "PBEsol": 3.3, "LDA": 5.9}, {"member": "(100)", "r²SCAN+rVV10": 5.5, "PBEsol": 3.8, "LDA": 6.4}, {"member": "(101)", "note": "Its own record lists a doubt.", "r²SCAN+rVV10": 5.0, "PBEsol": 3.1, "LDA": 5.8}, {"member": "(110)", "note": "Its own record lists a doubt.", "r²SCAN+rVV10": 9.4, "PBEsol": 9.1, "LDA": 9.1}, {"member": "(111)", "note": "By formal charges, its ions' shifts give a polarisation in µC/cm² of 0 in r²SCAN+rVV10, 6.2 in PBEsol and 0 in the LDA. Its own record lists a doubt.", "r²SCAN+rVV10": 3.2, "PBEsol": 3.0, "LDA": 4.3}], "agreement": {"margin": 0.3, "all methods": {"on_each_member's_sign": {"agree": 5, "disagree": 0}, "on_each_pair's_order": {"agree": 7, "disagree": 0, "too_close_to_tell": 3}}, "PBEsol against r²SCAN+rVV10": {"on_each_member's_sign": {"agree": 5, "disagree": 0}, "on_each_pair's_order": {"agree": 7, "disagree": 0, "too_close_to_tell": 3}, "mean_difference": -1.16, "mean_absolute_difference_as_percent_of_the_mean_size": 20.6, "mean_absolute_difference_in_changes_between_members_as_percent_of_their_mean_size": 37.2}, "LDA against r²SCAN+rVV10": {"on_each_member's_sign": {"agree": 5, "disagree": 0}, "on_each_pair's_order": {"agree": 9, "disagree": 0, "too_close_to_tell": 1}, "mean_difference": 0.68, "mean_absolute_difference_as_percent_of_the_mean_size": 14.2, "mean_absolute_difference_in_changes_between_members_as_percent_of_their_mean_size": 22.5}}}, {"quantity": "the permittivity between fields of ±1 MV/cm normal to the film", "methods_and_checks": ["DFT in VASP at 0 K, in small ordered cells, from structures that the learned potential PET-MAD proposed. Each functional has its own relaxations. Of the checks against measurements that bear on such cells, r²SCAN+rVV10 passed none and missed 1, as the members' records say."], "members": [{"member": "(001)", "r²SCAN+rVV10": 232.0, "PBEsol": 315.0, "LDA": 204.0}, {"member": "(100)", "r²SCAN+rVV10": 187.0, "PBEsol": 228.0, "LDA": 160.0}, {"member": "(101)", "note": "Its own record lists a doubt.", "r²SCAN+rVV10": 240.0, "PBEsol": 314.0, "LDA": 212.0}, {"member": "(110)", "note": "Its own record lists a doubt.", "r²SCAN+rVV10": 328.0, "PBEsol": 114.0, "LDA": 295.0}, {"member": "(111)", "note": "The field switches it in PBEsol. Its own record lists a doubt.", "r²SCAN+rVV10": 266.0, "PBEsol": 326.0, "LDA": 240.0}], "agreement": {"margin": 7.2, "all methods": {"on_each_member's_sign": {"agree": 5, "disagree": 0}, "on_each_pair's_order": {"agree": 5, "disagree": 4, "too_close_to_tell": 1}}, "PBEsol against r²SCAN+rVV10": {"on_each_member's_sign": {"agree": 5, "disagree": 0}, "on_each_pair's_order": {"agree": 5, "disagree": 4, "too_close_to_tell": 1}, "mean_difference": 8.8, "mean_absolute_difference_as_percent_of_the_mean_size": 37.7, "mean_absolute_difference_in_changes_between_members_as_percent_of_their_mean_size": 198.4}, "LDA against r²SCAN+rVV10": {"on_each_member's_sign": {"agree": 5, "disagree": 0}, "on_each_pair's_order": {"agree": 10, "disagree": 0}, "mean_difference": -28.4, "mean_absolute_difference_as_percent_of_the_mean_size": 11.3, "mean_absolute_difference_in_changes_between_members_as_percent_of_their_mean_size": 4.7}}}, {"quantity": "the gap, in eV", "methods_and_checks": ["DFT in VASP at 0 K, in small ordered cells, from structures that the learned potential PET-MAD proposed. Each functional has its own relaxations, but for the hybrids and any G₀W₀, which are on the r²SCAN+rVV10 structures. Of the checks against measurements that bear on such cells, HSE06 passed 1 and missed none, as the members' records say."], "members": [{"member": "(001)", "r²SCAN+rVV10": 2.23, "PBEsol": 1.86, "LDA": 1.85, "HSE06": 3.45, "dielectric-dependent hybrid": 3.02}, {"member": "(100)", "r²SCAN+rVV10": 2.36, "PBEsol": 2.0, "LDA": 1.98, "HSE06": 3.53, "dielectric-dependent hybrid": 3.15}, {"member": "(101)", "note": "Its own record lists a doubt.", "r²SCAN+rVV10": 2.23, "PBEsol": 1.84, "LDA": 1.82, "HSE06": 3.42, "dielectric-dependent hybrid": 3.0}, {"member": "(110)", "note": "Its own record lists a doubt.", "r²SCAN+rVV10": 2.3, "PBEsol": 1.95, "LDA": 1.9, "HSE06": 3.5, "dielectric-dependent hybrid": 3.14}, {"member": "(111)", "note": "Its own record lists a doubt.", "r²SCAN+rVV10": 2.22, "PBEsol": 1.87, "LDA": 1.84, "HSE06": 3.43, "dielectric-dependent hybrid": 3.01}], "agreement": {"margin": 0.02, "all methods": {"on_each_member's_sign": {"agree": 5, "disagree": 0}, "on_each_pair's_order": {"agree": 6, "disagree": 0, "too_close_to_tell": 4}}, "PBEsol against r²SCAN+rVV10": {"on_each_member's_sign": {"agree": 5, "disagree": 0}, "on_each_pair's_order": {"agree": 7, "disagree": 0, "too_close_to_tell": 3}, "mean_difference": -0.364, "mean_absolute_difference_as_percent_of_the_mean_size": 16.0, "mean_absolute_difference_in_changes_between_members_as_percent_of_their_mean_size": 28.6}, "LDA against r²SCAN+rVV10": {"on_each_member's_sign": {"agree": 5, "disagree": 0}, "on_each_pair's_order": {"agree": 7, "disagree": 0, "too_close_to_tell": 3}, "mean_difference": -0.39, "mean_absolute_difference_as_percent_of_the_mean_size": 17.2, "mean_absolute_difference_in_changes_between_members_as_percent_of_their_mean_size": 22.9}, "HSE06 against r²SCAN+rVV10": {"on_each_member's_sign": {"agree": 5, "disagree": 0}, "on_each_pair's_order": {"agree": 7, "disagree": 0, "too_close_to_tell": 3}, "mean_difference": 1.2, "mean_absolute_difference_as_percent_of_the_mean_size": 52.8, "mean_absolute_difference_in_changes_between_members_as_percent_of_their_mean_size": 34.3}, "dielectric-dependent hybrid against r²SCAN+rVV10": {"on_each_member's_sign": {"agree": 5, "disagree": 0}, "on_each_pair's_order": {"agree": 6, "disagree": 0, "too_close_to_tell": 4}, "mean_difference": 0.796, "mean_absolute_difference_as_percent_of_the_mean_size": 35.1, "mean_absolute_difference_in_changes_between_members_as_percent_of_their_mean_size": 40.0}}}]}